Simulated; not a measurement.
{"formula": "Si3N4", "space_group": "P6_3/m", "property": "point defect", "of": {"defect": "C on Si's site"}, "method": {"name": "HSE06 supercell at one k-point, with the atoms relaxed from where r²SCAN left them after a search in PBEsol, and corrected for its size, with r²SCAN's changes of energy in a larger supercell of 168 atoms", "program": "VASP 6.6.1, with our DFT code for the band gap and the permittivities, and pydefect 0.10.1 for the correction", "known_error": "This sort of defect wasn't checked systematically, but donors' levels deeper than 0.1 eV were 0.3 eV from measured ones on average, and anion vacancies' 0.5 eV; it binds localised holes less deeply than our study in r²SCAN, by up to 2 eV in the widest gaps; those tests had no larger supercell and no relaxation in the hybrid. This method failed a later check on impurities of many sorts, though it would have passed without the cases in Ge. It missed 11 of 52 measured levels, and we allowed at most a fifth. With each missed one put at a band edge, it was off by 17% of the gap on average, and a guess of mid-gap by 24%. That leaves out 54 more, which it hadn't settled or hadn't been run for. Of the 33 in hosts other than Ge it missed 2, and was off by 9%, against that guess's 24%."}, "notes": ["An electron that might trap itself beside it wasn't sought.", "The remaining notes are on the crystal's structure and ground state.", "The gap in r²SCAN is typically 20 to 30% too narrow, by our tests."], "caution": "Some of these results are doubtful; see the notes after them.", "structure": {"cell": {"a": 7.606, "c": 2.906}, "sites": [["Si", "6h", 0.1755, 0.4061, 0.25], ["N", "2c", "1/3", "2/3", 0.25], ["N", "6h", 0.3303, 0.2991, 0.25]], "relaxed_in": "r²SCAN", "starting_structure": "a measured one from the Crystallography Open Database"}, "values": {"stable_charges": null, "transition_levels": null}, "ground_state": {"method": "r²SCAN", "program": "our DFT code", "energy_above_hull_meV_per_atom": 0, "magnetic_order": "none"}, "notes_on_the_results": {"notes": ["Charges from +2 to −2 were calculated, in a supercell of 84 atoms whose images lie 9.6 Å apart. There, at one mean-value k-point, away from Γ, VASP relaxed 28 defect structures with PBEsol, and then, with r²SCAN, the best at each charge that the defect held. A relaxation stops, often at its first step in the second functional, once it is predicted to gain under 4 meV more in the first or 8 meV in the second, and that gain is counted. One that runs out of steps may have up to 50 meV left. The size correction (after Kumagai and Oba) uses a static permittivity of 7.7.", "VASP then relaxed the perfect cell and six of the defect's structures in HSE06, on the same lattice. The perfect cell's atoms hardly moved. The valence-band top is the perfect cell's highest level, moved by r²SCAN's step from its k-point to the true top, and the gap of 5.8 eV is HSE06's by our DFT code.", "With r²SCAN, VASP also relaxed the states that are stable or nearly so in a larger supercell, of 168 atoms whose images lie 13.2 Å apart, and corrected them likewise. That changed their energies by −0.03 eV at +1, −0.04 eV at 0, 0.00 eV at −1 and +0.05 eV at −2. HSE06 wasn't run in that cell, and its energies at those charges are given the same changes.", "Its levels in HSE06 aren't settled, since the study in r²SCAN, with self-interaction taken out, traps a hole on it, and the hybrid binds it less than that study does, and by under 0.6 eV if at all, starting from a structure from that study.", "Counting from the valence-band top, the study from r²SCAN's energies, in the same gap, has (+1/0) at 0.40 eV; (0/−1) at 4.22 eV; (−1/−2) at 4.36 eV. That study's energy at a charge of +1 isn't plain r²SCAN's, whose self-interaction tends to spread a carrier. The trapped hole's energy is taken from its orbital, as calculated in the same structure without that carrier.", "These further numbers aren't settled. By HSE06's own states, at +2, +1, 0, −1 and −2, (+1/0) lies 0.05 eV above the valence-band top, and (0/−2) lies 1.48 eV below the conduction-band bottom.", "The functionals r²SCAN and DD-RSH-CAM agree that this defect can turn positive (a donor level) or negative (an acceptor level), but not on its charges: in r²SCAN it is stable at a charge of +1, 0, −1 and −2; in DD-RSH-CAM at +2, +1, 0, −1 and −2. A level counts here however deep it is, and needn't dope the crystal. The defect has no settled list of charges in HSE06. Of the levels that can be compared, (+1/0) differs most: r²SCAN and DD-RSH-CAM put it 7% and 12% of the way up their gaps, and differ by 5% of the gap. Levels that aren't settled in HSE06 are left out of this comparison, and the functionals may differ more on those. These results aren't independent: each hybrid starts from r²SCAN's structures and spins and tries no other charge, and r²SCAN takes HSE06's band edges.", "Across a series of dopants on Si's site in this crystal, r²SCAN, HSE06 and DD-RSH-CAM mostly agree on the trend of the levels that all three give as values. Among 17 dopants, 121 pairs of those levels have the same charges and lie at least 5% of the gap apart in some functional, and all three put 120 of these pairs in the same order. That leaves out any level that one of them doesn't settle, on which they may agree less. On whether a dopant can turn positive, negative, both or neither anywhere in the gap, they agree for 11 of the 12 whose stable charges all three give."]}, "run_times": {"this_property": ["Our DFT code, r²SCAN single point (14 atoms, 72 k-points): 5 s on 4 vCPUs (AMD EPYC).", "Our DFT code, HSE06 single point with band energies (14 atoms, 63 k-points, bands at 6 k-points): 34 s on 16 vCPUs (AMD EPYC).", "Our DFT code, r²SCAN single point with band energies (14 atoms, 160 k-points, bands at 4 k-points): 6 s on 4 vCPUs (AMD EPYC).", "Our DFT code, r²SCAN DFPT Γ-point phonons, permittivity and Born charges with their ground state (14 atoms, 72 k-points, further k-points of its own for the field's response): 18 s on 16 vCPUs (AMD EPYC).", "pydefect, finite-size charge corrections, 38 runs: 2 to 6 s each on 4 vCPUs (AMD EPYC), summing to 2.0 min.", "Its runs, timed or not, include those on the perfect crystal, and the semilocal search for the defect's structures."]}}